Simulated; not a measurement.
{"formula": "Na5UTe5", "space_group": "C2/m", "property": "refractive index and optical absorption", "method": {"name": "r²SCAN+rVV10 by independent particles, moved to HSE06's gap, without excitons, local fields, phonons or spin–orbit coupling", "program": "dft", "known_error": "We have no test on magnets, and in our tests on 54 other crystals with direct gaps over 1.2 eV, it missed the refractive index measured below the gap by 3% on average."}, "notes": ["Spin–orbit coupling, which is left out, splits a partly filled f shell, and may change the gap and this spectrum markedly.", "The onsets share the error of HSE06's gap. We have no test on such magnets, and in our tests on four magnetic dioxides of actinides HSE06 missed the measured gap by 0.3 eV on average.", "The remaining notes are on the crystal's structure and ground state.", "A partly filled 5f shell has several states in r²SCAN, and a calculation can end in one that is up to 0.1 eV per atom above the lowest, with another gap and another ranking of the magnetic orders.", "The ground state's moments on uranium are the spins alone, without the orbital moments that spin–orbit coupling brings. The real moments on uranium, and their order, may be quite different, or they may vanish.", "With moments on an open 5f shell, the gap in r²SCAN+rVV10 was typically one to two thirds of HSE06's in our tests, both without spin–orbit coupling, which may narrow them.", "With spin–orbit coupling a gap in r²SCAN+rVV10 is usually too narrow, so it needn't be nearer the real one than the gap without.", "r²SCAN+rVV10 can choose the wrong magnetic order, or give one to a crystal that really has none."], "caution": "The crystal's structure or ground state is in some doubt; see the notes after the results.", "values": {"refractive_index_at_long_wavelengths": 2.68, "electronic_permittivity": 7.18, "refractive_index_at_589_nm": 2.51, "refractive_index_at_589_nm_by_polarisation": {"at 19° from b": 2.25, "at 51° from c": 2.61, "at 32° from a": 2.67}, "birefringence_at_long_wavelengths": 0.12, "birefringence_at_589_nm": 0.424, "abbe_number": null, "onset_of_direct_absorption_at_1_per_μm_eV": 1.14, "onset_above_band_gap_eV": 0.09, "onset_of_direct_absorption_at_10_per_μm_eV": 1.27, "direct_absorption_at_589_nm_per_μm": 20, "efficiency_of_an_ideal_solar_cell_0.5_μm_thick_by_direct_absorption_percent": 30.2}, "structure": {"cell": {"a": 14.683, "b": 6.114, "c": 8.807, "beta": 108.3}, "sites": [["Na", "2a", 0, 0, 0], ["Na", "4i", 0.3105, 0, 0.1759], ["Na", "4i", 0.3171, 0, 0.642], ["U", "2c", 0, 0, 0.5], ["Te", "2d", 0, 0.5, 0.5], ["Te", "4i", 0.1456, 0, 0.3293], ["Te", "4i", 0.1554, 0, 0.8176]], "relaxed_in": "r²SCAN+rVV10", "starting_structure": "a calculated one from the Alexandria database"}, "ground_state": {"method": "r²SCAN+rVV10", "program": "dft", "energy_above_hull_meV_per_atom": 63, "magnetic_order": "antiferromagnetic"}, "notes_on_the_results": {"notes": ["Every transition is moved up by 0.35 eV, which makes the least direct gap 1.08 eV, as in HSE06. That is also its band gap, to within 0.02 eV.", "The transition across r²SCAN+rVV10's least direct gap is forbidden or nearly so: its Kane energy 2|p|²/m is under 0.01 eV. The first transition at that point whose mean Kane energy is 1 eV or more lies 2.73 eV higher.", "The polarisations' onsets lie close together: their spread, from where one reaches 1 per μm to where all do, is 0.05 eV.", "Up to 8 eV, the mean ε₂, smoothed by 0.1 eV, has peaks of 4.8 at 1.4 eV, 4.7 at 1.9 eV, 6.3 at 4.0 eV and 6.6 at 6.3 eV.", "Light of 589 nm lies above the direct gap, so the index there is the real part of a complex one, which we haven't tested and which can change fast with the wavelength. The mean index doesn't rise from 656 nm to 486, where it is 2.64 and 2.41, so it has no Abbe number.", "Sunlight (AM1.5G) offers 45.3 mA/cm² above the band gap of 1.06 eV, of which a film 500 nm thick on a mirror, with no reflection at its front, absorbs 42.9. With only the radiative loss of a perfect absorber with that gap, a film's efficiency would be 30.2%.", "In a magnet one shift for all transitions is crude, and those within an ion's own shell, which colour many such crystals, are missing. With uranium, spin–orbit coupling could lower the edge by anything from almost nothing to about 1.2 eV, and no value from this spectrum is corrected for that. If p, d or f levels of uranium and Te form a band edge, spin–orbit coupling mixes them, which can brighten a weak or forbidden transition, though not one that parity forbids. r²SCAN+rVV10 misplaces the f levels of uranium, so the transitions from or to them are unreliable.", "The remaining notes are on the crystal's structure and ground state.", "The ground state's band edges weren't searched for again with spin–orbit coupling, so its gap with that may be too wide."]}, "run_times": {"this_property": ["HSE06 single point with band energies, 2 runs (22 atoms, 12 k-points, bands at 10 k-points, spin-polarised): 20 to 24 min each on 32 vCPUs (Intel Xeon).", "PBEsol+U single point, 2 runs (22 atoms, 8 k-points, spin-polarised): 65 s to 3.5 min each on 4 vCPUs (Intel Xeon).", "PBEsol+U search for the lowest filling of the orbitals (22 atoms, 8 k-points, spin-polarised, light settings): 5.6 min on 4 vCPUs (Intel Xeon).", "r²SCAN+rVV10 single point with independent-particle optics, 2 runs (22 atoms, 60 k-points, spin-polarised): 2.7 min (1 k-point for the optics, 61 empty bands) and 2.6 h (152 empty bands, k·p interpolation between the k-points) on 16 vCPUs (Intel Xeon).", "Together these used 66 vCPU-hours."]}}